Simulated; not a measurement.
{"formula": "CoSnF6", "space_group": "R-3", "property": "magnetic ordering temperature, exchange couplings and magnons", "method": {"name": "r²SCAN+U (U = 2.3 eV on Co) fit to collinear orders' energies, with a classical Monte Carlo", "program": "The DFT code and UppASD 6.0.2", "known_error": "On oxides and fluorides with a U it was mostly too low, and came within a quarter of the measured ordering temperature for 7 of 9 in our first test but only 1 of 11 in a second, where it gave 0.1 to 2 times the measured one, and it was far too high for a ferromagnetic iodide."}, "notes": ["These values belong to the calculated collinear order, which may well not be the real one, and another order would have others.", "The couplings are from the energies of collinear orders, with the relaxed crystal held. 18 runs were made, in cells of up to 32 atoms. The k-meshes have 24 to 49 points.", "The model leaves out anisotropy, which can hold a collinear order against a small gain.", "The Curie–Weiss temperature is much rougher than an ordering temperature, and can have the wrong sign where couplings compete.", "A coupling's neighbours are the number of such pairs that an atom of its first site has, on average.", "With the same couplings, quantum spins S would have mean-field and Curie–Weiss temperatures (S + 1)/S times as large as these classical ones.", "With a U the couplings and magnons may still be too strong. Classical spins order too low, which can hide that in the temperature.", "The values leave out spin–orbit coupling.", "The remaining notes are on the crystal's structure and ground state.", "In our tests on five chlorides and bromides, the gap in r²SCAN with a U was up to 1.5 eV too narrow. We have tested no fluoride, whose gap may be several eV too narrow.", "r²SCAN+U can choose the wrong magnetic order, or give one to a crystal that really has none."], "caution": "Some of these results are doubtful; see the notes after them.", "values": {"neel_temperature_K": null, "mean_field_temperature_K": null, "curie_weiss_temperature_K": -6.3, "model_keeps_the_order": false, "magnon_bandwidth_meV": null, "mean_spins_with_what_they_induce_μB": {"Co": 3.0}, "chief_couplings": [{"pair": "Co–Co", "distance_Å": 5.18, "neighbours": 6, "spins": "parallel", "J_meV": -0.08}, {"pair": "Co–Co", "distance_Å": 5.5, "neighbours": 6, "spins": "opposed", "J_meV": -0.2}, {"pair": "Co–Co", "distance_Å": 7.55, "neighbours": 6, "spins": "opposed", "J_meV": 0.01}, {"pair": "Co–Co", "distance_Å": 8.97, "neighbours": 6, "spins": "parallel", "J_meV": 0.0}, {"pair": "Co–Co", "distance_Å": 9.16, "neighbours": 6, "spins": "opposed", "J_meV": 0.0}]}, "structure": {"cell": {"a": 5.176, "c": 13.853}, "sites": [["Co", "3a", 0, 0, 0], ["Sn", "3b", 0, 0, 0.5], ["F", "18f", 0.0066, 0.373, 0.2489]], "relaxed_in": "r²SCAN+U (U = 2.3 eV on Co)", "starting_structure": "a calculated one from the Materials Project"}, "ground_state": {"method": "r²SCAN+U", "program": "dft", "energy_above_hull_meV_per_atom": 0, "magnetic_order": "antiferromagnetic"}, "notes_on_the_results": {"notes": ["They are fitted to E = −Σ J e·e over pairs of unit vectors, so a positive J favours parallel spins. There are 6 couplings, out to 9.2 Å, which take in those of longer bonds. Of the couplings, 1 is too small to tell from none, and taken as none. The fit misses the energies by 0.00 meV per spin, where those energies span 1.2 meV per spin.", "All of one atom's couplings add up to: Co +0.70 meV. In such a sum each counts as positive where it favours this order. In the model, parallel spins lie 1.2 meV per spin above this order, with the structure held.", "Cooled in UppASD, the model ends in a spiral or canted state, 0.03 meV per spin below this order. That gain is 7.6% of the cooled state's energy. In that state the Co–Co pairs at 5.18 Å that are parallel in this order have a mean cosine of +0.33, and the Co–Co pairs at 5.50 Å that are opposed in this order have a mean cosine of −0.74.", "In a classical Monte Carlo (UppASD) the cooled state orders at 1.0 K, against 2.9 K in mean field. Since that state isn't the collinear order that was calculated, neither of its temperatures is given as a value. In one direction the order has next to no stiffness, so the Monte Carlo's figure depends much on the shape of the sample that was simulated, and isn't given as a value."]}, "run_times": {"this_property": ["r²SCAN+U single point, 2 runs (16 atoms, 49 k-points, spin-polarised): 20 to 23 s each on 4 vCPUs (Intel Xeon).", "r²SCAN+U single point, 16 runs (spin-polarised): from 10 s (16 atoms, 48 k-points) to 51 s (32 atoms, 24 k-points) on 16 vCPUs, summing to 9.2 min.", "UppASD, classical Heisenberg Monte Carlo temperature scan with the model's ground state (2 spins and 30 couplings per cell, supercells of some thousands of spins): 43 s on 16 vCPUs (AMD EPYC).", "Together these used 2.7 vCPU-hours."]}}